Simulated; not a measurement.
{"formula": "BaLaAuTe2Se", "space_group": "Cmcm", "property": "infrared spectrum", "method": {"name": "r²SCAN+rVV10, from the harmonic vibrations at Γ and the Born charges, with the response to a field in r²SCAN", "program": "dft", "known_error": "In our tests of r²SCAN on 200 measured infrared and Raman lines of 41 crystals, half of the frequencies were within 1.6% and nine in ten within 7%, soft ones worst, but no intensity was compared with a measurement."}, "notes": ["By symmetry, the optical modes are 5Ag + 4B1g + B2g + 5B3g, seen in Raman spectra alone; 6B1u + 6B2u + 4B3u, seen in infrared spectra alone; and 2Au, seen in neither.", "Only a few kinds of bond are examined in naming a mode's motion, so it may also stretch others.", "The lines are at their harmonic, transverse frequencies, and a negative one is imaginary. Stability away from Γ wasn't calculated. Intensities are areas, averaged over directions and for a mole of the formula as it's written. A relative one has the largest as 100, and is null where symmetry forbids the line. Brackets give the direction of the field that is absorbed. Only the main shares of the kinetic energy are given.", "The values leave out spin–orbit coupling.", "The remaining notes are on the crystal's structure and ground state.", "Without spin–orbit coupling, a narrow gap in r²SCAN+rVV10 of a compound of Sb, Te, Hg or Tl can be too wide as well as too narrow.", "With spin–orbit coupling a gap in r²SCAN+rVV10 is usually too narrow, so it needn't be nearer the real one than the gap without."], "caution": "Some of these results are doubtful; see the notes after them.", "values": {"infrared_active_lines": 16, "strongest_line_cm-1": 123, "its_intensity_km_per_mol": 260, "total_intensity_km_per_mol": 1095, "highest_polar_longitudinal_frequency_cm-1": 179, "lines": [{"frequency_cm-1": -8, "symmetry": "B3u (∥ a)", "relative_intensity": 2, "raman_active": false, "kinetic_energy": "Au 73%, Te 16%"}, {"frequency_cm-1": 11, "symmetry": "B1g", "relative_intensity": null, "raman_active": true, "kinetic_energy": "Au 98%"}, {"frequency_cm-1": 44, "symmetry": "B3g", "relative_intensity": null, "raman_active": true, "kinetic_energy": "Au 81%, Te 16%"}, {"frequency_cm-1": 44, "symmetry": "Ag", "relative_intensity": null, "raman_active": true, "kinetic_energy": "Au 80%"}, {"frequency_cm-1": 45, "symmetry": "B1u (∥ c)", "relative_intensity": 0, "raman_active": false, "kinetic_energy": "Te 45%, Au 23%, La 16%"}, {"frequency_cm-1": 46, "symmetry": "Au", "relative_intensity": null, "raman_active": false, "kinetic_energy": "Te 62%, La 38%"}, {"frequency_cm-1": 52, "symmetry": "B1u (∥ c)", "relative_intensity": 0, "raman_active": false, "kinetic_energy": "La 46%, Au 27%, Se 23%"}, {"frequency_cm-1": 52, "symmetry": "B2u (∥ b)", "relative_intensity": 1, "raman_active": false, "kinetic_energy": "Au 58%, Te 20%"}, {"frequency_cm-1": 59, "symmetry": "B1g", "relative_intensity": null, "raman_active": true, "kinetic_energy": "Ba 68%, Te 22%"}, {"frequency_cm-1": 68, "symmetry": "Ag", "relative_intensity": null, "raman_active": true, "kinetic_energy": "Ba 83%"}, {"frequency_cm-1": 70, "symmetry": "B3g", "relative_intensity": null, "raman_active": true, "kinetic_energy": "Ba 69%, Te 30%"}, {"frequency_cm-1": 79, "symmetry": "B3u (∥ a)", "relative_intensity": 0, "raman_active": false, "kinetic_energy": "Ba 68%, La 23%"}, {"frequency_cm-1": 83, "symmetry": "B1u (∥ c)", "relative_intensity": 7, "raman_active": false, "kinetic_energy": "Ba 57%, La 19%, Te 16%"}, {"frequency_cm-1": 87, "symmetry": "B2u (∥ b)", "relative_intensity": 28, "raman_active": false, "kinetic_energy": "Ba 56%, Te 29%"}, {"frequency_cm-1": 90, "symmetry": "B2g", "relative_intensity": null, "raman_active": true, "kinetic_energy": "Te 100%"}, {"frequency_cm-1": 99, "symmetry": "B1g", "relative_intensity": null, "raman_active": true, "kinetic_energy": "Te 77%, Ba 20%"}, {"frequency_cm-1": 103, "symmetry": "B2u (∥ b)", "relative_intensity": 22, "raman_active": false, "kinetic_energy": "La 42%, Se 21%, Te 19%"}, {"frequency_cm-1": 105, "symmetry": "B3g", "relative_intensity": null, "raman_active": true, "kinetic_energy": "Te 68%, Ba 26%"}, {"frequency_cm-1": 110, "symmetry": "Au", "relative_intensity": null, "raman_active": false, "kinetic_energy": "La 62%, Te 38%"}, {"frequency_cm-1": 112, "symmetry": "B1u (∥ c)", "relative_intensity": 82, "raman_active": false, "kinetic_energy": "Te 59%, La 19%", "motion": "stretches Au–Te"}, {"frequency_cm-1": 113, "symmetry": "B3u (∥ a)", "relative_intensity": 44, "raman_active": false, "kinetic_energy": "Te 44%, La 42%"}, {"frequency_cm-1": 113, "symmetry": "Ag", "relative_intensity": null, "raman_active": true, "kinetic_energy": "Te 90%"}, {"frequency_cm-1": 120, "symmetry": "B1g", "relative_intensity": null, "raman_active": true, "kinetic_energy": "Se 87%", "motion": "stretches Au–Se"}, {"frequency_cm-1": 123, "symmetry": "B3u (∥ a)", "relative_intensity": 100, "raman_active": false, "kinetic_energy": "Se 75%", "motion": "stretches Au–Se"}, {"frequency_cm-1": 123, "symmetry": "Ag", "relative_intensity": null, "raman_active": true, "kinetic_energy": "Se 49%, Te 35%"}, {"frequency_cm-1": 131, "symmetry": "B3g", "relative_intensity": null, "raman_active": true, "kinetic_energy": "Te 80%, Au 15%", "motion": "stretches Au–Te"}, {"frequency_cm-1": 133, "symmetry": "B2u (∥ b)", "relative_intensity": 8, "raman_active": false, "kinetic_energy": "Te 61%, Se 22%", "motion": "stretches Au–Te"}, {"frequency_cm-1": 140, "symmetry": "B1u (∥ c)", "relative_intensity": 6, "raman_active": false, "kinetic_energy": "La 51%, Te 42%"}, {"frequency_cm-1": 146, "symmetry": "Ag", "relative_intensity": null, "raman_active": true, "kinetic_energy": "Te 52%, Se 43%"}, {"frequency_cm-1": 146, "symmetry": "B2u (∥ b)", "relative_intensity": 43, "raman_active": false, "kinetic_energy": "La 63%, Te 34%"}, {"frequency_cm-1": 149, "symmetry": "B2u (∥ b)", "relative_intensity": 11, "raman_active": false, "kinetic_energy": "La 48%, Se 45%"}, {"frequency_cm-1": 151, "symmetry": "B1u (∥ c)", "relative_intensity": 66, "raman_active": false, "kinetic_energy": "Se 66%, La 31%"}, {"frequency_cm-1": 161, "symmetry": "B3g", "relative_intensity": null, "raman_active": true, "kinetic_energy": "Se 92%"}]}, "structure": {"cell": {"a": 4.509, "b": 14.891, "c": 11.219}, "sites": [["Ba", "4c", 0, 0.2661, 0.25], ["La", "4a", 0, 0, 0], ["Au", "4c", 0, 0.5305, 0.25], ["Te", "8f", 0, 0.3518, 0.5605], ["Se", "4c", 0, 0.9263, 0.25]], "relaxed_in": "r²SCAN+rVV10", "starting_structure": "a calculated one from the Open Quantum Materials Database"}, "ground_state": {"method": "r²SCAN+rVV10", "program": "dft", "energy_above_hull_meV_per_atom": 19, "magnetic_order": "none"}, "notes_on_the_results": {"notes": ["The second strongest line, at 112 cm⁻¹, is 82% as strong as the strongest, so a small error could make them change places.", "The Born charges, as means over directions and each element's atoms, are 2.99 for Ba, 3.77 for La, 0.84 for Au, −2.38 for Te and −2.84 for Se. A line's dipole needn't follow from the mean Born charges, since their principal values run from 2.42 to 4.68 for La, from 0.58 to 1.12 for Au and from −3.35 to −2.32 for Se.", "The lowest vibration at Γ, at 8i cm⁻¹, is too near zero to tell whether the crystal would distort."]}, "run_times": {"this_property": ["r²SCAN+rVV10 finite-difference Γ-point phonons with their ground state, 2 runs (12 atoms): 1.8 min (81 k-points) and 6.6 min (288 k-points) on 16 vCPUs (AMD EPYC).", "r²SCAN DFPT permittivity and Born charges with their ground state (12 atoms, 81 k-points, further k-points of its own for the field's response): 61 s on 16 vCPUs (AMD EPYC).", "Together these used 2.5 vCPU-hours."]}}